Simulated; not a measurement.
{"title": "Electromigration barriers: the Zr adatom on ZrAl(001)", "crystal": {"formula": "ZrAl", "structure": "CrB type", "space group": "Cmcm (63)", "r²SCAN conventional cell's edges in Å, and its angles": [3.369, 10.904, 4.275, 90.0, 90.0, 90.0]}, "face": "An ideal cut, bare and relaxed, with no search for a reconstruction or segregation. It has Al and Zr outermost.", "method": "Plane-wave PAW DFT, in a periodic slab of 60 atoms, 8.6 Å thick, with its lowest layers held, about 15 Å of vacuum and a dipole correction, at the perfect crystal's lattice at 0 K, with no spin–orbit coupling or zero-point energy. The learned potential PET-MAD proposed the starting structures, and gives none of the values. Structures and vibrations are r²SCAN's, without spin, with 0.25 eV of Gaussian smearing and k-points about 0.21 Å⁻¹ apart. Energies are single points on an interpolated mesh that is twice as fine, extrapolated from 0.15 eV of smearing to none, each with a search for lower electronic and magnetic states at 0.31 Å⁻¹. PBEsol and RPBE take those structures, scaled to their own volumes of the crystal. The smooth cutoff's middle is 360 eV in r²SCAN and 360 eV in the others. The vibrations of the saddle of hop 1 were run separately, in 3 minutes on an H100, and aren't among its listed runs.", "lab_check": "This method missed its lab check. The main method differed from 11 measured barriers of a metal's own adatom, on faces of Al, Cu, Ir, Rh and W, by 22% on average (9 too high), and gave no value for 1 more. Our limit for passing is 20%. Vacancies, formation energies and compounds' faces are unchecked.", "our_tests": "In r²SCAN, on pure metals, larger slabs moved 47 defects' easiest barriers on average by 5% of their mean size (0.29 eV at most, and 8 by over 10%), their formation energies by 10% (0.22 eV, and 22), and 39 activation energies by 4% (0.28 eV, and 7). Denser k-points moved barriers and activation energies by under 1% on average, and δD's prefactor by up to twofold. Compounds' faces weren't tested so. A search can miss a lower form or route. ", "about": "As this defect travels it carries 1 Zr atom with it. A migration barrier is the highest saddle of the lowest route found on which the defect advances without end, over the lowest form that has the same atoms, which needn't lie on that route. How much it carries depends on its number too, so the activation energy adds its formation energy, with atoms taken from or given to the bulk. That is an effective energy at 300 °C, with the chemical potentials that the bulk's single defects set at the exact composition. δD is its number per area in equilibrium, with its vibrations' entropy, times its diffusion coefficient and an atom's volume, on a terrace with no steps or thermal expansion. Neither δD nor the activation energy is given where it forms for under 0.15 eV in this slab, since a face with so cheap a defect wouldn't stay as it was cut. Rates are from classical harmonic transition-state theory, with the forms in equilibrium with each other, and are poor for barriers under about 0.15 eV. All methods use r²SCAN's vibrations of all the free atoms, in which any mode under 0.8 THz counts as that, but for a saddle's unstable one. Diffusion is that of a walk on the listed hops. A hop with no prefactor of its own takes that of r²SCAN's limiting one, and a form with no vibrations of its own takes the entropy of r²SCAN's lowest. The walk's count of parallel paths can be threefold off. The temperatures stand for a working chip, an accelerated test and the hottest step in making its wiring, at zero pressure. The current's force isn't calculated here. Lengths are in Å, volumes in Å³, charges in e and moments in μB. Bader charges are rough, and are left out where the program found their basins unstable. In r²SCAN the Zr adatom on (001) rests at 0 K as Zr on Al's site and Al adatom, which is 1.00 eV lower, and its barrier counts from there.", "search": {"about": "The potential tried the extra atom's hops, alone and in exchange with a neighbour. The defect could have at most two further misplaced atoms or empty sites, within about 5 Å, and no deeper than 1.6 Å. That width left out its displaced neighbours. A second search, from another seed, went on from the first. It sought no saddle over 7 eV. r²SCAN screened the likely hops by single points, and refined the lowest routes by climbing-image elastic bands.", "on the potential": {"forms": 5, "elastic bands": 107}, "in r²SCAN": {"single points": 14, "relaxations": 7, "elastic bands": 6}}, "effective formation energy of its lowest form, eV": {"r²SCAN": -0.08, "PBEsol": -0.04, "RPBE": -0.06, "spread": "0.05 eV, or 80% of their mean size"}, "supercell": [[0.0, 10.9038, 0.0], [-10.1082, 0.0, 0.0], [0.0, 0.0, 24.0]], "top layers of the clean face, in r²SCAN": {"Al": {}, "Zr": {}}, "forms, with energies over each method's lowest": [{"form": 1, "energy, eV": {"r²SCAN": 0.0, "PBEsol": 0.0, "RPBE": 0.0}, "in r²SCAN": {"parts": [{"part": "Zr on Al's site", "site's depth under the top": 0.0, "neighbours": {"Al": "1 at 2.93, 2 at 3.34", "Zr": "2 at 3.09, 3 at 3.16"}}, {"part": "Al adatom", "height over the top": 1.02, "straight beneath": "Zr, 3.2 down", "neighbours": {"Al": "2 at 2.54", "Zr": "2 at 2.86, 1 at 3.15"}}], "the parts' distances from each other, from an antisite's lattice site": [4.54], "structure": {"elements, in order": "Al12Zr12Al18Zr19", "positions": [[-6.7388, 6.227, 6.5], [-5.0541, 10.1287, 8.6377], [-5.0541, 0.7751, 6.5], [-3.3694, 4.6768, 8.6377], [-3.3694, 6.227, 6.5], [-1.6847, 10.1287, 8.6377], [-1.6847, 0.7751, 6.5], [0.0, 4.6768, 8.6377], [0.0, 6.227, 6.5], [-8.4235, 10.1287, 8.6377], [-8.4235, 0.7751, 6.5], [-6.7388, 4.6768, 8.6377], [-6.7388, 9.1674, 6.5], [-5.0541, 7.1883, 8.6377], [-5.0541, 3.7155, 6.5], [-3.3694, 1.7364, 8.6377], [-3.3694, 9.1674, 6.5], [-1.6847, 7.1883, 8.6377], [-1.6847, 3.7155, 6.5], [0.0, 1.7364, 8.6377], [0.0, 9.1674, 6.5], [-8.4235, 7.1883, 8.6377], [-8.4235, 3.7155, 6.5], [-6.7388, 1.7364, 8.6377], [-6.7387, 6.222, 10.7789], [-4.9893, 10.1563, 12.8959], [-5.0678, 0.7692, 10.7766], [-3.3958, 4.6522, 12.8693], [-4.594, 0.6594, 15.2105], [-3.3903, 6.2143, 10.779], [-1.685, 10.0611, 12.8452], [-3.4276, 6.0062, 15.1472], [-1.6848, 0.7349, 10.7417], [0.0265, 4.6522, 12.8692], [-1.6848, 0.5308, 15.0755], [0.021, 6.2143, 10.779], [-8.4879, 10.1564, 12.8958], [0.0583, 6.0063, 15.147], [-8.4098, 0.7692, 10.7766], [-6.7386, 4.7388, 12.9443], [-8.8837, 0.6596, 15.2104], [-6.7387, 1.6435, 16.159], [-6.7387, 9.1499, 10.7777], [-5.0753, 7.1903, 12.9872], [-6.739, 9.4159, 14.9442], [-5.0733, 3.6805, 10.7592], [-3.3153, 1.728, 12.8708], [-5.0944, 3.6471, 14.9427], [-3.3828, 9.1215, 10.7535], [-1.6847, 7.0956, 12.9756], [-3.3492, 8.9886, 14.8684], [-1.6847, 3.6765, 10.7684], [-0.0544, 1.7279, 12.8707], [-1.6845, 3.5887, 14.8226], [0.0133, 9.1216, 10.7537], [-8.402, 7.1903, 12.9872], [-0.0203, 8.9888, 14.868], [-8.4041, 3.6807, 10.7593], [-6.7387, 1.688, 13.0067], [-8.3829, 3.6476, 14.9427], [-6.7387, 6.296, 15.4275]]}}}, {"form": 2, "energy, eV": {"r²SCAN": 0.53, "PBEsol": 0.45, "RPBE": 0.45}, "in r²SCAN": {"parts": [{"part": "Zr on Al's site", "site's depth under the top": 0.0, "moment": 0.36}, {"part": "Al adatom", "height over the top": 1.15, "straight beneath": "Zr, 3.2 down", "neighbours": {"Al": "1 at 2.51", "Zr": "1 at 2.68, 1 at 2.87, 1 at 2.96, 1 at 3.19"}}], "the parts' distances from each other, from an antisite's lattice site": [2.41], "other atoms far off any site, with that distance": [["Zr", 0.62]]}}, {"form": 3, "energy, eV": {"r²SCAN": 1.0, "PBEsol": 1.06, "RPBE": 0.96}, "in r²SCAN": {"parts": [{"part": "Zr adatom", "height over the top": 1.44, "straight beneath": "Zr, 3.4 down", "neighbours": {"Al": "2 at 2.71", "Zr": "2 at 3.07, 1 at 3.42, 1 at 3.48"}, "moment": 0.98}]}}, {"form": 4, "energy, eV": {"r²SCAN": 1.56, "PBEsol": 1.46, "RPBE": 1.38}, "in r²SCAN": {"parts": [{"part": "Zr on Al's site", "site's depth under the top": 0.0, "moment": -0.14}, {"part": "Al adatom", "height over the top": 2.03, "straight beneath": "no atom", "neighbours": {"Al": "1 at 2.60", "Zr": "1 at 2.75, 1 at 2.95"}, "moment": 0.2}], "the parts' distances from each other, from an antisite's lattice site": [3.09]}}], "hops, with energies likewise": [{"hop": 1, "from form": 2, "to form": 3, "moves": ["Al goes 2.0 Å, from off the sites to Al's site", "Zr goes 1.85 Å, from Al's site to off the sites"], "saddle, eV": {"r²SCAN": 1.45, "PBEsol": 1.4, "RPBE": 1.31}, "r²SCAN Vineyard prefactor from form 1, THz": 37.0}, {"hop": 2, "from form": 4, "to form": 2, "moves": ["Al goes 2.24 Å"], "saddle, eV": {"r²SCAN": 1.57, "PBEsol": 1.47, "RPBE": 1.38}}, {"hop": 3, "from form": 2, "to form": 2, "moves": ["Al goes 3.65 Å", "Zr goes 1.06 Å"], "saddle, eV": {"r²SCAN": 1.71, "PBEsol": 1.59, "RPBE": 1.53}, "r²SCAN Vineyard prefactor from form 1, THz": 96.0}, {"hop": 4, "from form": 4, "to form": 1, "moves": ["Al goes 4.18 Å"], "saddle, eV": {"r²SCAN": 1.85, "PBEsol": 1.75, "RPBE": 1.65}}, {"hop": 5, "from form": 3, "to form": 2, "moves": ["Zr goes 3.06 Å, from off the sites to Zr's site", "Zr goes 2.83 Å, from Zr's site to Al's site", "Al goes 2.36 Å, from Al's site to off the sites"], "saddle, eV": {"r²SCAN": 2.29, "PBEsol": 2.13, "RPBE": 2.15}, "r²SCAN Vineyard prefactor from form 1, THz": 63.0}], "directions": {"along [100]": {"the hops in one period of r²SCAN's route, each in some orientation and sense": [3, 1, 1], "limiting hop": {"r²SCAN": 3, "PBEsol": 3, "RPBE": 3}, "migration barrier, eV": {"r²SCAN": 1.71, "PBEsol": 1.59, "RPBE": 1.53, "spread": "0.18 eV, or 11% of their mean size"}, "form 1 isn't on this route, whose barrier from its own lowest form is, in eV": {"r²SCAN": 1.18, "PBEsol": 1.13, "RPBE": 1.08}, "each method's limiting saddle over the plain Zr adatom on (001), eV": {"r²SCAN": 0.71, "PBEsol": 0.52, "RPBE": 0.57}, "rates": {"r²SCAN unstable mode, i THz": 1.1, "r²SCAN Vineyard prefactor from form 1, in the fixed cell, THz": 96.0, "log10 of the passages over one such saddle each way, per second, over the number of defects in the lowest form": {"100 °C": {"r²SCAN": -9.2, "PBEsol": -7.4, "RPBE": -6.7, "spread": 2.5}, "300 °C": {"r²SCAN": -1.1, "PBEsol": 0.0, "RPBE": 0.5, "spread": 1.6}, "400 °C": {"r²SCAN": 1.2, "PBEsol": 2.1, "RPBE": 2.5, "spread": 1.3}}}, "log10 of the defect's own diffusion coefficient at 300 °C, in cm²/s": {"r²SCAN": -16.0, "PBEsol": -15.0, "RPBE": -14.4}, "limiting saddle, in r²SCAN": {"moving atoms": [{"element": "Al", "off the straight line": 2.92, "neighbours": {"Zr": "1 at 2.68, 1 at 3.34", "Al": "1 at 2.72, 1 at 3.31"}, "moment": 0.48}, {"element": "Zr", "off the straight line": 0.11, "neighbours": {"Zr": "1 at 2.90, 1 at 3.12, 1 at 3.14, 2 at 3.18", "Al": "1 at 2.94, 1 at 3.24, 1 at 3.31"}}], "structure": {"elements, in order": "Al12Zr12Al18Zr19", "positions": [[-6.7388, 6.227, 6.5], [-5.0541, 10.1287, 8.6377], [-5.0541, 0.7751, 6.5], [-3.3694, 4.6768, 8.6377], [-3.3694, 6.227, 6.5], [-1.6847, 10.1287, 8.6377], [-1.6847, 0.7751, 6.5], [0.0, 4.6768, 8.6377], [0.0, 6.227, 6.5], [-8.4235, 10.1287, 8.6377], [-8.4235, 0.7751, 6.5], [-6.7388, 4.6768, 8.6377], [-6.7388, 9.1674, 6.5], [-5.0541, 7.1883, 8.6377], [-5.0541, 3.7155, 6.5], [-3.3694, 1.7364, 8.6377], [-3.3694, 9.1674, 6.5], [-1.6847, 7.1883, 8.6377], [-1.6847, 3.7155, 6.5], [0.0, 1.7364, 8.6377], [0.0, 9.1674, 6.5], [-8.4235, 7.1883, 8.6377], [-8.4235, 3.7155, 6.5], [-6.7388, 1.7364, 8.6377], [-6.7313, 6.2193, 10.7668], [-4.972, 10.1464, 12.8462], [-4.9968, 0.7764, 10.7722], [-3.374, 4.6404, 12.8813], [-5.3144, 0.6103, 15.1452], [-3.3535, 6.2029, 10.7794], [-1.6279, 10.0593, 12.9379], [-3.5027, 6.0654, 15.152], [-1.7018, 0.7482, 10.8045], [-0.0217, 4.6546, 12.8736], [-1.5542, 0.5862, 15.1727], [-0.0329, 6.2044, 10.7723], [-8.5223, 10.1421, 12.8212], [0.0951, 6.0483, 15.1413], [-8.4565, 0.7734, 10.753], [-6.7264, 4.7465, 12.9313], [-8.3628, 0.6668, 15.0873], [-7.4853, 9.9486, 17.0853], [-6.7311, 9.1528, 10.7592], [-5.0281, 7.1683, 12.9429], [-6.7454, 9.0793, 14.6607], [-5.0626, 3.688, 10.7665], [-3.3559, 1.6772, 13.068], [-5.0885, 3.6471, 14.9061], [-3.3299, 9.1146, 10.7611], [-1.6932, 7.1249, 13.0283], [-3.4, 9.0996, 14.9394], [-1.6905, 3.6576, 10.7658], [-0.001, 1.7281, 12.9651], [-1.6922, 3.6692, 14.8863], [-0.0321, 9.1108, 10.7237], [-8.4587, 7.1463, 12.9149], [0.1706, 9.0387, 15.0025], [-8.4167, 3.6948, 10.7714], [-6.7495, 1.7254, 12.8784], [-8.3855, 3.6611, 14.8917], [-6.7923, 6.2838, 15.4361]]}}}, "across [100]": {"the hops in one period of r²SCAN's route, each in some orientation and sense": [5, 1], "limiting hop": {"r²SCAN": 5, "PBEsol": 5, "RPBE": 5}, "migration barrier, eV": {"r²SCAN": 2.29, "PBEsol": 2.13, "RPBE": 2.15, "spread": "0.16 eV, or 7% of their mean size"}, "form 1 isn't on this route, whose barrier from its own lowest form is, in eV": {"r²SCAN": 1.75, "PBEsol": 1.67, "RPBE": 1.7}, "each method's limiting saddle over the plain Zr adatom on (001), eV": {"r²SCAN": 1.29, "PBEsol": 1.06, "RPBE": 1.19}, "rates": {"r²SCAN unstable mode, i THz": 1.8, "r²SCAN Vineyard prefactor from form 1, in the fixed cell, THz": 63.0, "log10 of the passages over one such saddle each way, per second, over the number of defects in the lowest form": {"100 °C": {"r²SCAN": -17.1, "PBEsol": -14.9, "RPBE": -15.3, "spread": 2.2}, "300 °C": {"r²SCAN": -6.3, "PBEsol": -4.9, "RPBE": -5.1, "spread": 1.4}, "400 °C": {"r²SCAN": -3.3, "PBEsol": -2.1, "RPBE": -2.3, "spread": 1.2}}}, "log10 of the defect's own diffusion coefficient at 300 °C, in cm²/s": {"r²SCAN": -20.5, "PBEsol": -19.1, "RPBE": -19.3}, "limiting saddle, in r²SCAN": {"moving atoms": [{"element": "Zr", "off the straight line": 0.63, "neighbours": {"Zr": "1 at 2.56, 1 at 2.88, 1 at 3.16", "Al": "1 at 2.83, 1 at 2.98, 1 at 3.36"}, "moment": -0.68}, {"element": "Zr", "off the straight line": 0.05, "neighbours": {"Al": "1 at 2.69, 1 at 2.82, 1 at 2.89, 1 at 2.93", "Zr": "1 at 2.88, 1 at 3.15, 1 at 3.24"}, "moment": -0.44}, {"element": "Al", "off the straight line": 0.14, "neighbours": {"Al": "1 at 2.68, 1 at 3.28", "Zr": "1 at 2.82, 2 at 2.89, 1 at 2.95"}}], "structure": {"elements, in order": "Al12Zr12Al18Zr19", "positions": [[-6.7388, 6.227, 6.5], [-5.0541, 10.1287, 8.6377], [-5.0541, 0.7751, 6.5], [-3.3694, 4.6768, 8.6377], [-3.3694, 6.227, 6.5], [-1.6847, 10.1287, 8.6377], [-1.6847, 0.7751, 6.5], [0.0, 4.6768, 8.6377], [0.0, 6.227, 6.5], [-8.4235, 10.1287, 8.6377], [-8.4235, 0.7751, 6.5], [-6.7388, 4.6768, 8.6377], [-6.7388, 9.1674, 6.5], [-5.0541, 7.1883, 8.6377], [-5.0541, 3.7155, 6.5], [-3.3694, 1.7364, 8.6377], [-3.3694, 9.1674, 6.5], [-1.6847, 7.1883, 8.6377], [-1.6847, 3.7155, 6.5], [0.0, 1.7364, 8.6377], [0.0, 9.1674, 6.5], [-8.4235, 7.1883, 8.6377], [-8.4235, 3.7155, 6.5], [-6.7388, 1.7364, 8.6377], [-6.7679, 6.225, 10.732], [-4.9996, 10.1227, 12.8533], [-6.867, 6.0373, 15.0501], [-4.9942, 0.7494, 10.7525], [-3.5382, 4.7005, 12.8207], [-5.0542, 0.5934, 15.1153], [-3.3237, 6.2334, 10.7656], [-1.7372, 10.1228, 12.9287], [-4.2602, 6.4027, 15.5285], [-1.6836, 0.772, 10.8018], [-0.0651, 4.5624, 13.0255], [-1.8848, 0.6603, 15.2547], [-0.0474, 6.1924, 10.8129], [-8.3757, 10.1205, 12.9091], [0.4154, 5.9891, 15.2869], [-8.4471, 0.7559, 10.7813], [-6.6574, 4.6882, 12.7749], [-8.2681, 0.6214, 15.2207], [-6.728, 9.1427, 10.763], [-5.0868, 7.1945, 12.8753], [-6.6406, 9.0205, 14.8707], [-5.0362, 3.663, 10.7038], [-3.3627, 1.7783, 12.9653], [-5.1194, 3.6523, 14.8858], [-3.3454, 9.122, 10.7493], [-1.6744, 7.1058, 13.0836], [-3.3895, 9.0908, 14.9368], [-1.7006, 3.6886, 10.762], [0.0064, 1.6462, 13.0196], [-2.126, 4.6162, 15.104], [-0.0103, 9.1314, 10.8066], [-8.4292, 7.1709, 12.8983], [0.0189, 9.1348, 14.9199], [-8.4674, 3.6815, 10.8044], [-6.6523, 1.6641, 12.8434], [-8.0913, 3.4871, 14.7738], [-0.117, 2.7428, 15.9792]]}}}}, "for reference, copper's adatom on (111), calculated alike": {"migration barrier, eV": {"r²SCAN": 0.05, "PBEsol": 0.05, "RPBE": 0.05}, "activation energy, with its formation, eV": {"r²SCAN": 0.94, "PBEsol": 0.99, "RPBE": 0.75}}, "doubts": ["Some of these results are doubtful; see the notes after them."], "notes_on_the_results": {"doubts": ["Some of its structures, but not all, have moments on the slab's held underside, and their magnetism lowers them by up to 0.12 eV in r²SCAN. So that much of its energies' differences may not be the defect's own.", "The search found other magnetic states, lower by up to 0.14 eV in r²SCAN and 0.03 eV in RPBE. Their energies are used, but their structures weren't relaxed again. r²SCAN tends to overstate metals' magnetism.", "In r²SCAN the Al adatom on (001) forms for under 0.15 eV, so in equilibrium this face wouldn't stay as it was cut.", "In r²SCAN the Zr adatom on (001) forms for under 0.15 eV, so in equilibrium this face wouldn't stay as it was cut."]}, "run_times": ["r²SCAN relaxation of the crystal, and its stresses in each functional, in the DFT code (4 atoms): 116 s on 16 vCPUs (AMD EPYC).", "r²SCAN relaxation of the clean face in the DFT code (10 atoms): 9 s on 16 vCPUs (AMD EPYC).", "r²SCAN relaxation, 8 runs (60 to 61 atoms): 10 to 18 s each on one H100.", "r²SCAN single point, with a search for lower electronic states, in the DFT code, 10 runs (60 to 61 atoms): 37 to 80 s each on one H100.", "PBEsol single point, with a search for lower electronic states, in the DFT code, 10 runs (60 to 61 atoms): 12 to 22 s each on one H100.", "RPBE single point, with a search for lower electronic states, in the DFT code, 10 runs (60 to 61 atoms): 15 to 34 s each on one H100.", "r²SCAN vibrations in the DFT code (60 atoms): 25 s on one H100.", "search for forms and paths on a learned potential, 3 runs (61 atoms): 201 to 443 s each on 16 vCPUs (AMD EPYC, Intel Xeon).", "r²SCAN single points on proposed structures in the DFT code, 4 runs (61 atoms): 9 to 22 s each on one H100.", "r²SCAN climbing-image elastic band in the DFT code, 6 runs (61 atoms): 19 to 44 s each on one H100.", "r²SCAN vibrations, for some of the atoms, in the DFT code, 11 runs (61 atoms): 55 to 75 s each on one H100."]}